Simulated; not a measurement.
{"material": "amorphous SiO₂/largely crystalline HfO₂ with an oxide layer of 50% P and 50% Zr", "family": "dipole layers between amorphous silica and largely crystalline hafnia", "design": {"dopant": "Zr", "codopant": "P", "share": 50}, "added_cations_1e14_per_cm2": {"P": 3.63, "Zr": 3.63}, "method": "Learned potentials made this structure. NEP89 quenched the two films, and PET-MAD relaxed them, and then, with every mass set to 25 u, melted the middle of the stack at 5000 K, held it at 3200 K for 4.5 ps, cooled it to 1400 K in 9 ps and then to 100 K, and relaxed it. r²SCAN at 500 eV (PAW, Γ point, dipole correction) then relaxed it for up to 12 steps, towards 0.12 eV/Å. Atoms tagged 0 stayed where the potentials put them, and those tagged 2 moved as one body. The undoped stacks' and crystalline oxides' values were calculated beforehand in the DFT code, with the same PAW files. A threshold shift is the vacuum step of a blank, which is the same stack with a layer of HfO₂, less this stack's. In trials with P alone, no chain of bonds joined the silica to the hafnia in 3 of 16 cells. The shift of such a cell is that of two separate faces with the oxide between them, and not of a bonded gate stack.", "check_against_measurements": "This method missed its check: for six elements, differences between mean shifts were 0.32 V off, where 0.25 was allowed and predicting no change gives 0.44. That supports a large change's direction, and not its size. The other quantities are unchecked. No measured shift was compared for P. No measured shift was compared for Zr.", "limits": "There is no silicon channel, gate metal or fixed charge, and the layer was put at the interface by hand. The potentials have no explicit long-range electrostatics. PET-MAD's energies favour large dipoles more than r²SCAN's do, so it probably exaggerates differences between layers. The slab's free faces can set its gap. The melt's height is fixed by an assumed volume for each oxide, which the added thickness mostly repeats.", "note": "This is one small glass. Its step scatters from glass to glass by 0.6 to 1.2 V, depending on the layer, so only the mean of many is a prediction. A state's shares are as the DFT code divides it among the atoms, and another division would give other shares.", "zero_of_the_shifts": "The blank only adds HfO₂ to HfO₂, which should shift nothing, yet its vacuum step lies 0.26 ± 0.05 V from that of the stack with no layer, for an unknown cause. So the zero of these shifts is unsure by about that much, and those from the blank were mostly more negative than the measured ones.", "threshold_shift_of_all_cells_V": {"mean": -0.347, "standard_error": 0.082, "cells": 127, "mean_from_the_stack_with_no_layer": -0.082}, "r2SCAN": {"vacuum_step_hafnia_less_silica_eV": -0.589, "slab_gap_eV": 3.624, "highest_filled_state_shares": {"Si": 0.0, "O": 0.96, "Hf": 0.04, "Zr": 0.0, "P": 0.0}, "lowest_empty_state_shares": {"Si": 0.04, "O": 0.32, "Hf": 0.04, "Zr": 0.6, "P": 0.0}, "threshold_shift_V": -1.433, "largest_force_left_eV_per_angstrom": 0.149, "dopants": {"P": {"effective_coordination_number": 3.98, "oxygen_bond_angstrom": 1.527, "share_of_its_oxygens_on_Si": 0.19, "share_of_its_oxygens_on_Hf": 0.56}, "Zr": {"effective_coordination_number": 5.18, "oxygen_bond_angstrom": 2.078, "share_of_its_oxygens_on_Si": 0.38, "share_of_its_oxygens_on_Hf": 0.57}}, "Si_O_Si_bridges": 40, "oxygens_on_one_Si": 16, "O_O_bonds": 0}, "structure_from_the_learned_potentials": {"cell_angstrom": [10.5, 10.5, 30.0], "elements": "Si O O Si O O Si O O O O O O O O O O O Si Si O Si O O O O Si Si O O Si O O Si Si O Si O Si Si O O O O Si Si O O O O O O O Si Si O O O Si Si Si O O Si O O O Si O O O Si O Hf Hf O Hf O O O Hf O O Hf O O O O O O Hf Hf Hf O O O O Hf O Hf Hf O O Hf Hf O O Hf O Hf Hf O Hf O Hf O Hf O O O O O Hf O O Hf O O O Hf O O O O O O O O O O O Hf O Hf O O O O O Zr O Zr O O O O O P Zr P Zr O O O O O O P P O", "tags": "11011001011100100110111101100100010001010000011110010010001101101000101011122212211221222112121122221112122112222112111122112212112121122122111211111111111111111111111111", "positions_angstrom": [[4.156, 0.519, 13.196], [3.177, 6.444, 10.132], [6.627, 9.704, 5.632], [8.416, 1.451, 10.875], [6.297, 8.637, 14.759], [6.718, 4.893, 7.826], [4.509, 2.993, 8.539], [5.901, 2.881, 9.327], [7.6, 8.615, 7.923], [0.371, 0.217, 12.854], [5.387, 0.161, 12.179], [7.991, 0.366, 9.727], [5.556, 5.339, 5.488], [1.045, 4.351, 6.149], [4.144, 9.726, 10.071], [8.348, 3.036, 8.489], [1.243, 9.675, 5.762], [7.31, 4.736, 10.454], [1.849, 5.92, 10.975], [0.204, 8.68, 6.539], [5.343, 5.586, 17.882], [6.987, 3.996, 11.902], [2.83, 0.072, 12.369], [0.819, 7.159, 10.535], [4.457, 6.346, 7.608], [7.306, 2.445, 11.503], [4.324, 6.2, 16.685], [7.862, 9.688, 6.708], [9.864, 2.401, 6.452], [1.056, 4.496, 10.643], [4.021, 10.445, 8.648], [7.293, 3.114, 6.04], [2.915, 6.08, 5.515], [0.706, 2.981, 10.123], [3.371, 5.82, 8.671], [4.822, 3.277, 6.959], [7.117, 3.914, 9.069], [9.158, 8.522, 10.07], [1.555, 5.878, 6.405], [5.229, 9.324, 11.22], [3.652, 4.265, 9.088], [3.831, 10.454, 5.528], [1.917, 5.953, 7.986], [3.85, 1.557, 8.738], [6.113, 4.17, 6.487], [1.459, 0.373, 11.603], [6.564, 8.836, 10.46], [7.3, 4.051, 15.17], [5.516, 4.216, 12.541], [1.891, 1.73, 6.381], [5.171, 9.845, 7.666], [1.629, 1.855, 10.915], [8.015, 0.734, 7.197], [0.844, 2.901, 6.885], [8.496, 8.331, 18.431], [9.223, 9.119, 6.03], [2.683, 10.059, 7.813], [0.941, 3.118, 8.499], [0.254, 8.525, 9.778], [7.815, 9.218, 9.502], [2.395, 0.167, 6.326], [2.57, 5.532, 12.428], [3.961, 2.032, 13.766], [8.362, 2.306, 7.018], [1.003, 9.791, 10.498], [4.749, 7.971, 5.609], [0.517, 7.113, 6.147], [4.431, 6.442, 5.994], [4.713, 8.159, 12.23], [0.293, 8.938, 8.146], [9.742, 2.342, 10.54], [5.069, 9.499, 6.067], [7.907, 9.3, 19.583], [0.552, 9.932, 16.885], [0.745, 9.178, 20.236], [3.786, 9.2, 22.692], [4.904, 7.451, 22.981], [6.268, 0.448, 24.454], [2.268, 2.954, 17.317], [3.785, 5.705, 22.693], [4.901, 0.45, 22.978], [2.279, 3.69, 14.814], [0.112, 5.202, 18.121], [7.567, 9.194, 24.082], [3.786, 2.202, 22.691], [10.462, 2.714, 16.257], [9.036, 5.697, 22.693], [6.313, 2.194, 22.495], [8.711, 0.444, 24.504], [2.349, 8.054, 14.292], [6.157, 9.228, 20.359], [2.318, 9.198, 24.086], [2.885, 1.854, 15.692], [3.462, 3.952, 24.505], [5.543, 7.378, 20.639], [3.761, 2.107, 19.448], [8.711, 3.943, 24.503], [4.901, 3.953, 22.979], [8.716, 7.446, 24.51], [7.564, 2.193, 24.08], [5.447, 9.76, 16.5], [4.527, 7.79, 16.457], [3.002, 5.413, 17.252], [2.316, 2.2, 24.081], [9.686, 5.614, 19.807], [1.02, 3.951, 24.455], [9.038, 9.194, 22.692], [0.987, 4.499, 16.45], [7.884, 4.598, 20.064], [10.155, 7.446, 22.984], [10.151, 3.945, 22.98], [1.067, 9.189, 22.502], [7.566, 5.695, 24.082], [1.486, 0.533, 15.572], [3.962, 3.679, 18.092], [3.468, 7.453, 24.512], [5.757, 2.268, 20.313], [10.185, 3.946, 20.877], [10.103, 8.627, 18.414], [10.341, 7.37, 20.749], [6.314, 9.192, 22.498], [6.274, 7.446, 24.455], [9.385, 2.141, 20.424], [3.876, 0.494, 17.002], [6.27, 3.949, 24.453], [2.316, 5.701, 24.085], [6.552, 0.821, 16.121], [1.063, 2.194, 22.497], [5.022, 0.385, 20.821], [6.595, 2.705, 16.505], [6.314, 5.696, 22.497], [2.695, 9.156, 20.201], [1.064, 5.694, 22.499], [1.438, 0.006, 18.565], [10.479, 8.377, 15.404], [3.462, 0.452, 24.504], [9.035, 2.193, 22.689], [4.618, 3.193, 16.238], [1.024, 7.445, 24.46], [1.02, 0.45, 24.454], [5.911, 2.964, 18.402], [6.288, 5.656, 19.837], [5.087, 4.189, 20.625], [10.152, 0.445, 22.98], [9.419, 0.623, 17.18], [5.259, 9.563, 18.559], [10.362, 2.315, 18.723], [8.009, 6.392, 14.609], [8.964, 10.433, 14.573], [3.432, 0.128, 19.041], [4.403, 5.849, 14.979], [8.273, 8.367, 14.915], [1.934, 8.331, 16.757], [8.09, 6.816, 18.949], [8.174, 4.546, 12.926], [8.579, 0.46, 12.156], [8.324, 2.861, 17.504], [8.378, 4.895, 14.453], [3.713, 4.37, 13.6], [1.404, 7.711, 15.463], [4.405, 7.941, 14.158], [7.839, 8.616, 16.953], [10.246, 0.375, 20.857], [9.206, 8.676, 12.976], [9.775, 4.675, 14.914], [4.246, 10.06, 14.541], [7.567, 1.554, 20.11], [9.439, 10.176, 13.151], [9.648, 2.118, 17.376], [1.244, 6.223, 15.444]]}, "structure_after_r2SCAN": {"cell_angstrom": [10.5, 10.5, 30.0], "elements": "Si O O Si O O Si O O O O O O O O O O O Si Si O Si O O O O Si Si O O Si O O Si Si O Si O Si Si O O O O Si Si O O O O O O O Si Si O O O Si Si Si O O Si O O O Si O O O Si O Hf Hf O Hf O O O Hf O O Hf O O O O O O Hf Hf Hf O O O O Hf O Hf Hf O O Hf Hf O O Hf O Hf Hf O Hf O Hf O Hf O O O O O Hf O O Hf O O O Hf O O O O O O O O O O O Hf O Hf O O O O O Zr O Zr O O O O O P Zr P Zr O O O O O O P P O", "tags": "11011001011100100110111101100100010001010000011110010010001101101000101011122212211221222112121122221112122112222112111122112212112121122122111211111111111111111111111111", "positions_angstrom": [[4.161, 0.544, 13.074], [3.236, 6.483, 10.109], [6.627, 9.704, 5.632], [8.503, 1.536, 10.89], [6.323, 8.694, 14.531], [6.718, 4.893, 7.826], [4.509, 2.993, 8.539], [5.9, 2.885, 9.304], [7.6, 8.615, 7.923], [0.441, 0.327, 12.721], [5.421, 0.206, 12.079], [8.237, 0.317, 9.835], [5.556, 5.339, 5.488], [1.045, 4.351, 6.149], [4.155, 9.696, 10.035], [8.348, 3.036, 8.489], [1.243, 9.675, 5.762], [7.315, 4.811, 10.402], [1.952, 5.958, 11.01], [0.204, 8.68, 6.539], [5.377, 5.759, 17.707], [7.03, 4.019, 11.816], [2.882, 0.065, 12.211], [0.904, 7.187, 10.573], [4.457, 6.346, 7.608], [7.284, 2.496, 11.301], [4.355, 6.388, 16.549], [7.862, 9.688, 6.708], [9.864, 2.401, 6.452], [1.151, 4.542, 10.645], [4.021, 10.445, 8.648], [7.293, 3.114, 6.04], [2.915, 6.08, 5.515], [0.767, 3.045, 10.119], [3.371, 5.82, 8.671], [4.822, 3.277, 6.959], [7.117, 3.914, 9.069], [9.199, 8.389, 10.028], [1.555, 5.878, 6.405], [5.281, 9.351, 11.151], [3.652, 4.265, 9.088], [3.831, 10.454, 5.528], [1.917, 5.953, 7.986], [3.85, 1.557, 8.738], [6.113, 4.17, 6.487], [1.516, 0.407, 11.478], [6.628, 8.895, 10.413], [7.14, 4.363, 14.969], [5.592, 4.229, 12.495], [1.891, 1.73, 6.381], [5.171, 9.845, 7.666], [1.701, 1.885, 10.818], [8.015, 0.734, 7.197], [0.844, 2.901, 6.885], [8.586, 8.44, 18.151], [9.223, 9.119, 6.03], [2.683, 10.059, 7.813], [0.941, 3.118, 8.499], [0.293, 8.498, 9.769], [7.911, 9.198, 9.502], [2.395, 0.167, 6.326], [2.718, 5.595, 12.422], [3.927, 2.034, 13.667], [8.362, 2.306, 7.018], [0.998, 9.816, 10.421], [4.749, 7.971, 5.609], [0.517, 7.113, 6.147], [4.431, 6.442, 5.994], [4.789, 8.133, 12.08], [0.293, 8.938, 8.146], [9.8, 2.46, 10.564], [5.069, 9.499, 6.067], [7.98, 9.476, 19.222], [0.496, 9.926, 16.461], [0.856, 9.371, 19.843], [3.97, 9.408, 22.301], [5.087, 7.66, 22.59], [6.452, 0.657, 24.063], [2.295, 3.15, 17.155], [3.968, 5.914, 22.302], [5.085, 0.659, 22.588], [2.21, 3.757, 14.577], [0.127, 5.436, 17.832], [7.751, 9.403, 23.691], [3.97, 2.411, 22.3], [10.746, 2.583, 15.88], [9.22, 5.906, 22.302], [6.496, 2.403, 22.104], [8.895, 0.653, 24.113], [2.352, 8.084, 13.986], [6.227, 9.42, 19.983], [2.502, 9.407, 23.695], [2.656, 1.97, 15.514], [3.646, 4.161, 24.114], [5.609, 7.589, 20.326], [3.894, 2.289, 19.124], [8.895, 4.152, 24.112], [5.085, 4.162, 22.588], [8.9, 7.655, 24.119], [7.747, 2.402, 23.689], [5.428, 9.935, 16.162], [4.533, 7.965, 16.275], [3.022, 5.59, 17.059], [2.5, 2.409, 23.69], [9.787, 5.802, 19.556], [1.204, 4.16, 24.064], [9.222, 9.403, 22.301], [0.976, 4.605, 16.256], [8.005, 4.689, 19.792], [10.339, 7.655, 22.593], [10.335, 4.154, 22.589], [1.251, 9.398, 22.111], [7.75, 5.904, 23.691], [1.591, 0.396, 15.193], [4.04, 3.867, 17.809], [3.651, 7.662, 24.121], [5.914, 2.44, 19.95], [10.377, 4.132, 20.504], [10.188, 8.701, 18.105], [10.474, 7.573, 20.416], [6.498, 9.401, 22.107], [6.458, 7.655, 24.064], [9.506, 2.35, 20.053], [3.915, 0.741, 16.659], [6.454, 4.158, 24.062], [2.499, 5.91, 23.694], [6.571, 0.937, 15.68], [1.246, 2.403, 22.106], [5.173, 0.592, 20.463], [6.557, 2.81, 16.135], [6.498, 5.905, 22.106], [2.804, 9.374, 19.846], [1.248, 5.903, 22.108], [1.513, 0.098, 18.092], [10.481, 8.283, 15.038], [3.646, 0.661, 24.113], [9.219, 2.402, 22.298], [4.58, 3.416, 15.869], [1.208, 7.654, 24.069], [1.204, 0.659, 24.064], [6.008, 3.109, 18.013], [6.428, 5.829, 19.663], [5.215, 4.339, 20.309], [10.336, 0.654, 22.589], [9.498, 0.688, 17.058], [5.293, 9.787, 18.21], [10.332, 2.657, 18.294], [8.123, 6.49, 14.186], [9.262, 10.475, 14.616], [3.474, 0.34, 18.676], [4.466, 5.978, 14.871], [8.267, 8.412, 14.642], [1.888, 8.296, 16.448], [8.151, 6.965, 18.746], [8.292, 4.43, 12.812], [8.629, 0.888, 12.388], [8.448, 2.93, 16.761], [8.366, 4.974, 14.286], [3.834, 4.368, 13.63], [1.414, 7.682, 15.137], [4.403, 7.93, 13.97], [7.982, 8.641, 16.654], [10.399, 0.594, 20.443], [9.101, 8.974, 12.739], [9.679, 4.699, 14.933], [4.253, 10.023, 14.348], [7.713, 1.733, 19.682], [9.52, 10.386, 13.121], [9.741, 2.178, 16.962], [1.321, 6.186, 15.082]]}, "run_times": ["melt and quench of 2 cells with the learned potential PET-MAD, 64 runs (170 atoms): 2,089 to 5,265 s each on 4 vCPUs (AMD EPYC, Intel Xeon).", "r²SCAN relaxation, 128 runs (170 atoms): 126 to 1,198 s each on 16 vCPUs (AMD EPYC, Intel Xeon).", "HSE06 single point, 4 runs (170 atoms): 763 to 935 s each on 16 vCPUs (Intel Xeon)."]}